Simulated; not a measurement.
{"material": "amorphous Hf₀.₇Si₀.₃O₂ on InGaSb₂", "family": "amorphous insulators on silicon, germanium and other cubic channels", "design": {"channel": "InGaSb2", "host": "Hf", "guest": "Si", "share": 0.3, "nitrogen": 0}, "what": "one periodic stack of amorphous Hf₀.₇Si₀.₃O₂ and InGaSb₂(001), with two interfaces", "formula": "Ga24Hf40In24O126Sb40Si17", "method": "A stack is periodic, with two abrupt interfaces on InGaSb₂(001), and has no native oxide, interlayer, hydrogen or fixed charge. Both of the channel's faces end in Ga and In. The insulator has just enough extra anions to take the electrons of the faces' cut bonds. The channel is an unstrained, ordered cell of eight atoms, and not a random alloy. The insulator was melted and quenched between the faces by the learned potential PET-MAD, with every mass set to 25 u, under restraints that keep the channel whole, its back bonds free of anions, the anions apart and the film unpolarised. Then r²SCAN relaxed it for up to about eight steps at one k-point, with the channel's inner planes held, and lined up the two sides by the potentials at their atoms. The insulator's edges are medians over 6 cells of the glass alone, which PET-MAD quenched and r²SCAN relaxed. They are from PBE0 with 1/ε∞ of exact exchange, in one snapshot of PET-MAD's zero-point and 300 K vibrations. The channel's edges are HSE06's at r²SCAN's lattice, with the valence edge raised as spin–orbit coupling raises r²SCAN's. The code is our DFT code, but for the channel's lattice and spin–orbit shift and the glass's ε∞, which are VASP's.", "check_against_measurements": {"summary": "This method failed its check, against internal photoemission from one group on 12 channels and photoemission from seven groups on silicon. Between channels, a change in the insulator's conduction edge over the channel's valence edge was 0.68 eV off (root mean square), where 0.5 was allowed and predicting no change gives 0.70. A change of insulator was 0.69 eV off for electrons, against 0.64, and 0.87 for holes, against 0.92. Without silica, both were about twice as far off as predicting no change. Against internal photoemission, the conduction edges of insulators other than silica lay 0.5 eV too low on silicon, on average, and 0.5 eV too high on germanium. Barriers for holes were 0.7 eV too high on average, and Al₂O₃'s and HfO₂'s on silicon 0.9 to 2.3 eV too high. Nine of the alloy channels weren't compared, SiGe among them. The channel's gap, which the barrier for electrons subtracts, is unchecked, as are the density, the permittivity and the bonds.", "properties": {}}, "caveats": ["The potential feels no long-range field, and it sets where the ions near the interface end up, and so the interface's dipole. Melting eight pairs again in r²SCAN moved their mean barriers by up to 0.7 eV, and the standard errors leave that out.", "A stack has a gap if r²SCAN gives it over 0.3 eV at its one k-point. The others are averaged in, and the mean is unsound if they are the majority.", "By our own rule, a cell is partly crystallised if its cations' strongest Bragg peak is over half a perfect crystal's. Glassy ones have 0.15 to 0.4 of it, and some lie between.", "The hybrid's gaps of these glasses can miss those of real films by about 2 eV either way. Silica's is 9.9 eV against a measured 8.9 (Afanas'ev and Stesmans, 2000)."], "caution": "Some of these results are doubtful; see the notes after them.", "this_stack": {"electron_barrier_ev": 3.481, "hole_barrier_ev": 3.3, "r2scan_gap_at_one_k_point_ev": 1.07}, "mean_of_all_stacks": {"electron_barrier_ev": 3.314, "hole_barrier_ev": 3.467, "percent_with_a_gap": 90.0}, "partly_crystallised": false, "strongest_bragg_peak_of_the_cations": 0.157, "mean_atom_of_the_channel_faces": {"bonds_to_insulator_anions": 2.0, "bonds_to_insulator_cations": 0.0, "bonds_along_the_face": 0.0, "share_with_under_four_bonds": 0.0}, "largest_force_left_ev_angstrom": 0.187, "quench_ps": 13.8, "structure_from_learned_potential": {"lattice_angstrom": [[12.697, 0.0, 0.0], [0.0, 12.697, 0.0], [0.0, 0.0, 32.727]], "sites_fractional": [["Ga", 0.0297, 0.0331, 0.477], ["In", 0.2838, 0.3038, 0.4819], ["Ga", 0.9898, 0.4696, 0.4738], ["In", 0.2369, 0.7245, 0.4843], ["Ga", 0.5272, 0.9978, 0.4872], ["In", 0.7774, 0.2881, 0.4914], ["Ga", 0.4763, 0.4827, 0.495], ["In", 0.7568, 0.7555, 0.4932], ["Sb", 0.1225, 0.3674, 0.4282], ["Sb", 0.3967, 0.1334, 0.4418], ["Sb", 0.1202, 0.8731, 0.4344], ["Sb", 0.3977, 0.6262, 0.4403], ["Sb", 0.6122, 0.377, 0.442], ["Sb", 0.8837, 0.1409, 0.4376], ["Sb", 0.634, 0.8755, 0.4369], ["Sb", 0.8885, 0.6332, 0.439], ["Ga", 0.9972, 0.2462, 0.3847], ["In", 0.2586, 0.0075, 0.3909], ["Ga", 0.0011, 0.752, 0.3876], ["In", 0.259, 0.5096, 0.3882], ["Ga", 0.5043, 0.2515, 0.3894], ["In", 0.757, 0.0074, 0.3886], ["Ga", 0.5066, 0.7567, 0.3893], ["In", 0.7493, 0.5041, 0.3917], ["Sb", 0.1164, 0.125, 0.3395], ["Sb", 0.3836, 0.375, 0.3395], ["Sb", 0.1164, 0.625, 0.3395], ["Sb", 0.3836, 0.875, 0.3395], ["Sb", 0.6164, 0.125, 0.3395], ["Sb", 0.8836, 0.375, 0.3395], ["Sb", 0.6164, 0.625, 0.3395], ["Sb", 0.8836, 0.875, 0.3395], ["Ga", 0.0, 0.0, 0.291], ["In", 0.25, 0.25, 0.291], ["Ga", 0.0, 0.5, 0.291], ["In", 0.25, 0.75, 0.291], ["Ga", 0.5, 0.0, 0.291], ["In", 0.75, 0.25, 0.291], ["Ga", 0.5, 0.5, 0.291], ["In", 0.75, 0.75, 0.291], ["Sb", 0.1164, 0.375, 0.2425], ["Sb", 0.3836, 0.125, 0.2425], ["Sb", 0.1164, 0.875, 0.2425], ["Sb", 0.3836, 0.625, 0.2425], ["Sb", 0.6164, 0.375, 0.2425], ["Sb", 0.8836, 0.125, 0.2425], ["Sb", 0.6164, 0.875, 0.2425], ["Sb", 0.8836, 0.625, 0.2425], ["Ga", 0.0, 0.25, 0.194], ["In", 0.25, 0.0, 0.194], ["Ga", 0.0, 0.75, 0.194], ["In", 0.25, 0.5, 0.194], ["Ga", 0.5, 0.25, 0.194], ["In", 0.75, 0.0, 0.194], ["Ga", 0.5, 0.75, 0.194], ["In", 0.75, 0.5, 0.194], ["Sb", 0.1164, 0.125, 0.1455], ["Sb", 0.3836, 0.375, 0.1455], ["Sb", 0.1164, 0.625, 0.1455], ["Sb", 0.3836, 0.875, 0.1455], ["Sb", 0.6164, 0.125, 0.1455], ["Sb", 0.8836, 0.375, 0.1455], ["Sb", 0.6164, 0.625, 0.1455], ["Sb", 0.8836, 0.875, 0.1455], ["Ga", 0.9986, 0.0047, 0.0975], ["In", 0.2478, 0.2469, 0.0956], ["Ga", 0.0067, 0.4932, 0.0979], ["In", 0.2532, 0.7409, 0.0974], ["Ga", 0.5024, 0.0006, 0.0998], ["In", 0.7488, 0.2486, 0.0939], ["Ga", 0.5008, 0.4972, 0.0963], ["In", 0.7451, 0.7517, 0.0978], ["Sb", 0.108, 0.3653, 0.0459], ["Sb", 0.3843, 0.1127, 0.051], ["Sb", 0.112, 0.8692, 0.0547], ["Sb", 0.3747, 0.6071, 0.0475], ["Sb", 0.6076, 0.3704, 0.0451], ["Sb", 0.8824, 0.1189, 0.0441], ["Sb", 0.6104, 0.8784, 0.0507], ["Sb", 0.8738, 0.6099, 0.0545], ["Ga", 0.9649, 0.2706, 0.9958], ["In", 0.2739, 0.957, 0.0077], ["Ga", 0.9634, 0.7645, 0.0164], ["In", 0.2516, 0.473, 0.9946], ["Ga", 0.4906, 0.2334, 0.9992], ["In", 0.7654, 0.9682, 0.9995], ["Ga", 0.4782, 0.7573, 0.009], ["In", 0.7549, 0.4904, 0.9996], ["Hf", 0.3262, 0.1125, 0.7628], ["Hf", 0.0099, 0.421, 0.6506], ["O", 0.3975, 0.3131, 0.8946], ["O", 0.3317, 0.3952, 0.6901], ["O", 0.8588, 0.0314, 0.7088], ["O", 0.6174, 0.6201, 0.5945], ["O", 0.6525, 0.3274, 0.9325], ["Hf", 0.3706, 0.3052, 0.5941], ["O", 0.559, 0.4769, 0.5404], ["O", 0.858, 0.8355, 0.9855], ["Hf", 0.6359, 0.8475, 0.8589], ["O", 0.1866, 0.761, 0.7317], ["O", 0.106, 0.6224, 0.9052], ["O", 0.1993, 0.0868, 0.6727], ["O", 0.072, 0.4908, 0.5203], ["O", 0.1163, 0.673, 0.6266], ["O", 0.9938, 0.7296, 0.8309], ["Hf", 0.9199, 0.8209, 0.9272], ["Hf", 0.5785, 0.6175, 0.9242], ["O", 0.1192, 0.5591, 0.8177], ["Si", 0.6475, 0.1082, 0.9306], ["O", 0.8663, 0.6758, 0.7599], ["O", 0.5724, 0.1445, 0.9668], ["Hf", 0.2068, 0.4871, 0.5547], ["O", 0.3435, 0.9004, 0.5854], ["O", 0.5015, 0.5576, 0.6842], ["Hf", 0.8512, 0.5357, 0.8992], ["Hf", 0.4414, 0.3092, 0.7215], ["Si", 0.6515, 0.56, 0.5523], ["O", 0.198, 0.4423, 0.7495], ["O", 0.3373, 0.9361, 0.7683], ["O", 0.2401, 0.413, 0.9329], ["O", 0.4826, 0.3744, 0.6311], ["O", 0.8332, 0.5575, 0.8333], ["Hf", 0.3856, 0.6875, 0.8428], ["Hf", 0.1631, 0.4848, 0.8717], ["O", 0.9528, 0.129, 0.582], ["Si", 0.4322, 0.502, 0.7944], ["Hf", 0.7322, 0.9871, 0.6681], ["Hf", 0.0005, 0.9798, 0.5744], ["O", 0.6882, 0.9138, 0.617], ["Si", 0.3437, 0.9274, 0.5365], ["O", 0.0134, 0.8686, 0.7707], ["O", 0.7719, 0.1733, 0.9276], ["Hf", 0.9145, 0.6111, 0.7052], ["O", 0.8417, 0.2947, 0.8013], ["O", 0.7811, 0.1099, 0.6362], ["O", 0.482, 0.0722, 0.7848], ["Si", 0.076, 0.9549, 0.8683], ["Hf", 0.0066, 0.3049, 0.8882], ["Hf", 0.677, 0.6003, 0.8249], ["O", 0.3197, 0.6788, 0.6307], ["O", 0.83, 0.2387, 0.7242], ["O", 0.3554, 0.4226, 0.8196], ["O", 0.9279, 0.9823, 0.9293], ["Hf", 0.5596, 0.3797, 0.8892], ["O", 0.4192, 0.2535, 0.7759], ["O", 0.8161, 0.8856, 0.7651], ["O", 0.2189, 0.8613, 0.6438], ["O", 0.2916, 0.8005, 0.8777], ["O", 0.5055, 0.5654, 0.8284], ["O", 0.7434, 0.2178, 0.5485], ["O", 0.6768, 0.4602, 0.6559], ["O", 0.1503, 0.0289, 0.5875], ["O", 0.7931, 0.8912, 0.8721], ["Hf", 0.3999, 0.8588, 0.9171], ["Hf", 0.8361, 0.0419, 0.8899], ["O", 0.2387, 0.3028, 0.5489], ["Hf", 0.9383, 0.4909, 0.5632], ["O", 0.3281, 0.9997, 0.9144], ["Hf", 0.3691, 0.2719, 0.8339], ["O", 0.9491, 0.6426, 0.5607], ["O", 0.2718, 0.5988, 0.8657], ["O", 0.9684, 0.9608, 0.5183], ["O", 0.747, 0.6224, 0.6947], ["O", 0.2303, 0.7363, 0.805], ["O", 0.4755, 0.2645, 0.5544], ["O", 0.7979, 0.732, 0.6131], ["O", 0.1733, 0.0382, 0.7497], ["Hf", 0.4957, 0.9124, 0.7797], ["O", 0.5304, 0.2667, 0.8422], ["O", 0.6009, 0.034, 0.6919], ["Si", 0.6038, 0.3563, 0.6469], ["O", 0.7291, 0.5454, 0.941], ["Hf", 0.2802, 0.0079, 0.6318], ["Si", 0.7765, 0.3019, 0.9358], ["Hf", 0.7168, 0.7606, 0.7444], ["O", 0.2456, 0.846, 0.5268], ["O", 0.2852, 0.1473, 0.8179], ["O", 0.3353, 0.4493, 0.5096], ["O", 0.441, 0.8946, 0.5086], ["O", 0.666, 0.2182, 0.7742], ["O", 0.8254, 0.3316, 0.981], ["O", 0.7719, 0.1085, 0.8327], ["O", 0.6741, 0.6273, 0.5122], ["Hf", 0.9667, 0.5969, 0.8024], ["O", 0.0156, 0.2606, 0.9442], ["O", 0.4901, 0.8046, 0.8247], ["O", 0.3184, 0.0513, 0.5299], ["O", 0.1178, 0.1286, 0.5027], ["O", 0.4399, 0.161, 0.7013], ["O", 0.3054, 0.1655, 0.6055], ["Hf", 0.9312, 0.8785, 0.7173], ["O", 0.5439, 0.8956, 0.903], ["O", 0.5818, 0.835, 0.741], ["Si", 0.4961, 0.0776, 0.6695], ["O", 0.3813, 0.8431, 0.9788], ["O", 0.9751, 0.7473, 0.6806], ["O", 0.7311, 0.7588, 0.8118], ["Hf", 0.7418, 0.5892, 0.629], ["O", 0.6654, 0.478, 0.8663], ["O", 0.9518, 0.5342, 0.9487], ["Hf", 0.9709, 0.7284, 0.6108], ["O", 0.524, 0.1262, 0.6246], ["O", 0.1523, 0.3296, 0.8644], ["O", 0.0523, 0.9549, 0.6938], ["O", 0.8689, 0.693, 0.9007], ["O", 0.7127, 0.9984, 0.939], ["O", 0.1381, 0.5841, 0.9851], ["O", 0.8944, 0.892, 0.6066], ["O", 0.2626, 0.591, 0.6985], ["O", 0.1792, 0.0345, 0.968], ["Hf", 0.2031, 0.6001, 0.7597], ["O", 0.1493, 0.9036, 0.8331], ["O", 0.2587, 0.2449, 0.7311], ["O", 0.229, 0.6428, 0.5462], ["O", 0.6501, 0.6902, 0.8755], ["O", 0.0425, 0.6013, 0.7465], ["O", 0.5807, 0.0699, 0.5295], ["O", 0.938, 0.1802, 0.8595], ["O", 0.8895, 0.4068, 0.5103], ["Si", 0.9074, 0.138, 0.7292], ["Hf", 0.2252, 0.7734, 0.5857], ["Hf", 0.8336, 0.2158, 0.5993], ["Si", 0.7605, 0.2968, 0.7608], ["O", 0.4966, 0.4467, 0.7572], ["Si", 0.2179, 0.3577, 0.7137], ["O", 0.9101, 0.3536, 0.6111], ["O", 0.4515, 0.7008, 0.9], ["O", 0.6426, 0.6166, 0.7638], ["O", 0.1305, 0.0541, 0.8899], ["Hf", 0.5909, 0.1736, 0.5722], ["O", 0.0238, 0.1565, 0.71], ["O", 0.9135, 0.5695, 0.6362], ["O", 0.2517, 0.1964, 0.9248], ["O", 0.5696, 0.6921, 0.9753], ["O", 0.6116, 0.1098, 0.8841], ["O", 0.5849, 0.3335, 0.6963], ["O", 0.9994, 0.4637, 0.8738], ["O", 0.7804, 0.8435, 0.6934], ["Si", 0.3142, 0.3059, 0.9323], ["O", 0.9589, 0.974, 0.8479], ["Hf", 0.2024, 0.7248, 0.6725], ["O", 0.8464, 0.3603, 0.9016], ["Hf", 0.1817, 0.8791, 0.773], ["Hf", 0.886, 0.8468, 0.8154], ["O", 0.359, 0.6014, 0.7816], ["O", 0.6196, 0.9638, 0.8174], ["O", 0.0758, 0.8268, 0.5808], ["O", 0.7299, 0.4156, 0.7504], ["O", 0.7626, 0.8449, 0.5443], ["Hf", 0.1547, 0.7344, 0.8603], ["O", 0.4083, 0.9876, 0.6643], ["O", 0.0808, 0.4682, 0.5962], ["O", 0.3792, 0.3069, 0.9753], ["Si", 0.1122, 0.0625, 0.706], ["Si", 0.0536, 0.6102, 0.9512], ["O", 0.767, 0.5098, 0.5722], ["Hf", 0.6066, 0.1312, 0.8196], ["O", 0.9261, 0.1171, 0.7782], ["O", 0.4969, 0.4876, 0.9237], ["Si", 0.7741, 0.8478, 0.5924], ["Hf", 0.369, 0.5373, 0.656], ["O", 0.9405, 0.4595, 0.7014], ["O", 0.3067, 0.456, 0.6031], ["O", 0.1321, 0.355, 0.6771], ["Si", 0.8717, 0.1768, 0.8164], ["O", 0.6686, 0.2824, 0.6163], ["Si", 0.2244, 0.0706, 0.9245], ["Hf", 0.2058, 0.1407, 0.5512], ["O", 0.0646, 0.8459, 0.8966], ["O", 0.0166, 0.7314, 0.9637], ["Hf", 0.6268, 0.5064, 0.7179]]}, "structure_after_r2scan": {"lattice_angstrom": [[12.697, 0.0, 0.0], [0.0, 12.697, 0.0], [0.0, 0.0, 32.727]], "sites_fractional": [["Ga", 0.0255, 0.0321, 0.4762], ["In", 0.2938, 0.3038, 0.4816], ["Ga", 0.9972, 0.4659, 0.4723], ["In", 0.2324, 0.7173, 0.4832], ["Ga", 0.5299, 0.9969, 0.4894], ["In", 0.7777, 0.2939, 0.4883], ["Ga", 0.479, 0.4853, 0.4931], ["In", 0.7634, 0.7537, 0.491], ["Sb", 0.1295, 0.3622, 0.4279], ["Sb", 0.4032, 0.1337, 0.4422], ["Sb", 0.1182, 0.8715, 0.435], ["Sb", 0.3993, 0.6293, 0.4396], ["Sb", 0.611, 0.3776, 0.4405], ["Sb", 0.8833, 0.1433, 0.4367], ["Sb", 0.6356, 0.8756, 0.4376], ["Sb", 0.8968, 0.6324, 0.439], ["Ga", 0.9989, 0.2471, 0.3841], ["In", 0.26, 0.0071, 0.3922], ["Ga", 0.0024, 0.7529, 0.3863], ["In", 0.26, 0.5108, 0.3882], ["Ga", 0.5048, 0.2511, 0.3881], ["In", 0.7566, 0.0074, 0.3885], ["Ga", 0.5081, 0.7595, 0.3889], ["In", 0.7516, 0.5066, 0.3922], ["Sb", 0.1164, 0.125, 0.3395], ["Sb", 0.3836, 0.375, 0.3395], ["Sb", 0.1164, 0.625, 0.3395], ["Sb", 0.3836, 0.875, 0.3395], ["Sb", 0.6164, 0.125, 0.3395], ["Sb", 0.8836, 0.375, 0.3395], ["Sb", 0.6164, 0.625, 0.3395], ["Sb", 0.8836, 0.875, 0.3395], ["Ga", 0.0, 0.0, 0.291], ["In", 0.25, 0.25, 0.291], ["Ga", 0.0, 0.5, 0.291], ["In", 0.25, 0.75, 0.291], ["Ga", 0.5, 0.0, 0.291], ["In", 0.75, 0.25, 0.291], ["Ga", 0.5, 0.5, 0.291], ["In", 0.75, 0.75, 0.291], ["Sb", 0.1164, 0.375, 0.2425], ["Sb", 0.3836, 0.125, 0.2425], ["Sb", 0.1164, 0.875, 0.2425], ["Sb", 0.3836, 0.625, 0.2425], ["Sb", 0.6164, 0.375, 0.2425], ["Sb", 0.8836, 0.125, 0.2425], ["Sb", 0.6164, 0.875, 0.2425], ["Sb", 0.8836, 0.625, 0.2425], ["Ga", 0.0, 0.25, 0.194], ["In", 0.25, 0.0, 0.194], ["Ga", 0.0, 0.75, 0.194], ["In", 0.25, 0.5, 0.194], ["Ga", 0.5, 0.25, 0.194], ["In", 0.75, 0.0, 0.194], ["Ga", 0.5, 0.75, 0.194], ["In", 0.75, 0.5, 0.194], ["Sb", 0.1164, 0.125, 0.1455], ["Sb", 0.3836, 0.375, 0.1455], ["Sb", 0.1164, 0.625, 0.1455], ["Sb", 0.3836, 0.875, 0.1455], ["Sb", 0.6164, 0.125, 0.1455], ["Sb", 0.8836, 0.375, 0.1455], ["Sb", 0.6164, 0.625, 0.1455], ["Sb", 0.8836, 0.875, 0.1455], ["Ga", 0.9977, 0.0083, 0.0974], ["In", 0.2461, 0.2473, 0.0944], ["Ga", 0.0034, 0.4959, 0.0969], ["In", 0.2533, 0.7408, 0.0978], ["Ga", 0.5011, 0.0014, 0.0991], ["In", 0.7469, 0.2515, 0.0935], ["Ga", 0.5001, 0.4993, 0.0962], ["In", 0.745, 0.7507, 0.0972], ["Sb", 0.1023, 0.366, 0.0443], ["Sb", 0.3837, 0.1136, 0.0488], ["Sb", 0.1153, 0.8742, 0.0555], ["Sb", 0.3773, 0.6116, 0.0467], ["Sb", 0.6061, 0.3749, 0.0432], ["Sb", 0.8823, 0.1257, 0.043], ["Sb", 0.6102, 0.8786, 0.0499], ["Sb", 0.872, 0.6124, 0.0507], ["Ga", 0.9573, 0.2769, 0.992], ["In", 0.2708, 0.9595, 0.0049], ["Ga", 0.9671, 0.7717, 0.0173], ["In", 0.2502, 0.4755, 0.9968], ["Ga", 0.4855, 0.2415, 0.998], ["In", 0.7646, 0.9738, 0.0009], ["Ga", 0.4795, 0.7608, 0.006], ["In", 0.7472, 0.4955, 0.9948], ["Hf", 0.313, 0.124, 0.7613], ["Hf", 0.0107, 0.4239, 0.6493], ["O", 0.3911, 0.3102, 0.8967], ["O", 0.3349, 0.387, 0.696], ["O", 0.8485, 0.0449, 0.6979], ["O", 0.6237, 0.6208, 0.5908], ["O", 0.6569, 0.3376, 0.9193], ["Hf", 0.3821, 0.2932, 0.5958], ["O", 0.5643, 0.4763, 0.5376], ["O", 0.8656, 0.8473, 0.9866], ["Hf", 0.6261, 0.8522, 0.8536], ["O", 0.1909, 0.7626, 0.7295], ["O", 0.1096, 0.6384, 0.9043], ["O", 0.1977, 0.0928, 0.6704], ["O", 0.0775, 0.4835, 0.5196], ["O", 0.1158, 0.6747, 0.627], ["O", 0.9906, 0.7447, 0.8279], ["Hf", 0.9284, 0.8342, 0.9286], ["Hf", 0.5767, 0.6268, 0.9193], ["O", 0.1176, 0.5772, 0.8196], ["Si", 0.6505, 0.1184, 0.9304], ["O", 0.8641, 0.6825, 0.7584], ["O", 0.5637, 0.1641, 0.9604], ["Hf", 0.2127, 0.48, 0.5546], ["O", 0.3389, 0.9014, 0.5833], ["O", 0.4974, 0.5578, 0.6853], ["Hf", 0.8715, 0.5494, 0.9012], ["Hf", 0.4549, 0.3204, 0.7262], ["Si", 0.6575, 0.5585, 0.549], ["O", 0.1944, 0.4426, 0.7523], ["O", 0.3315, 0.9487, 0.7636], ["O", 0.2332, 0.4185, 0.9324], ["O", 0.4824, 0.3896, 0.6315], ["O", 0.8428, 0.5659, 0.836], ["Hf", 0.3825, 0.7018, 0.8379], ["Hf", 0.1764, 0.4954, 0.874], ["O", 0.9433, 0.1258, 0.5852], ["Si", 0.4501, 0.512, 0.7973], ["Hf", 0.7191, 0.9927, 0.6616], ["Hf", 0.9971, 0.9799, 0.5737], ["O", 0.6778, 0.9035, 0.6145], ["Si", 0.3408, 0.924, 0.5341], ["O", 0.0109, 0.873, 0.7641], ["O", 0.7746, 0.1813, 0.928], ["Hf", 0.9131, 0.616, 0.7041], ["O", 0.8449, 0.3036, 0.7934], ["O", 0.7345, 0.1088, 0.6189], ["O", 0.4787, 0.0896, 0.7806], ["Si", 0.0712, 0.9646, 0.8641], ["Hf", 0.0184, 0.3075, 0.8859], ["Hf", 0.6846, 0.605, 0.8211], ["O", 0.3224, 0.6689, 0.6294], ["O", 0.8167, 0.2452, 0.7178], ["O", 0.4155, 0.4295, 0.8324], ["O", 0.9171, 0.9908, 0.9239], ["Hf", 0.5455, 0.3831, 0.8792], ["O", 0.3856, 0.2774, 0.7766], ["O", 0.8151, 0.8999, 0.7597], ["O", 0.2236, 0.8573, 0.643], ["O", 0.2884, 0.8112, 0.8757], ["O", 0.5136, 0.6069, 0.821], ["O", 0.7435, 0.2251, 0.5453], ["O", 0.6756, 0.469, 0.6552], ["O", 0.146, 0.0307, 0.5856], ["O", 0.7798, 0.9011, 0.8656], ["Hf", 0.399, 0.8697, 0.9141], ["Hf", 0.8161, 0.0454, 0.8851], ["O", 0.2469, 0.2988, 0.547], ["Hf", 0.944, 0.4897, 0.5611], ["O", 0.3256, 0.0107, 0.9128], ["Hf", 0.3418, 0.2781, 0.8367], ["O", 0.9546, 0.6416, 0.5587], ["O", 0.2775, 0.609, 0.865], ["O", 0.9636, 0.9612, 0.518], ["O", 0.7489, 0.6308, 0.6911], ["O", 0.2363, 0.7452, 0.8027], ["O", 0.485, 0.2644, 0.5546], ["O", 0.8009, 0.7318, 0.6099], ["O", 0.1616, 0.0422, 0.7467], ["Hf", 0.4903, 0.9308, 0.7751], ["O", 0.5107, 0.2439, 0.8437], ["O", 0.5944, 0.0536, 0.6864], ["Si", 0.6036, 0.3645, 0.6459], ["O", 0.7349, 0.5482, 0.9339], ["Hf", 0.2735, 0.0083, 0.6297], ["Si", 0.7777, 0.3116, 0.9286], ["Hf", 0.7132, 0.775, 0.7409], ["O", 0.2455, 0.8389, 0.5253], ["O", 0.2801, 0.1439, 0.8187], ["O", 0.339, 0.4508, 0.5082], ["O", 0.441, 0.8924, 0.5076], ["O", 0.6562, 0.2377, 0.7723], ["O", 0.8225, 0.345, 0.9747], ["O", 0.78, 0.1261, 0.8295], ["O", 0.6807, 0.6243, 0.5086], ["Hf", 0.9671, 0.6102, 0.8006], ["O", 0.0142, 0.2613, 0.9414], ["O", 0.4793, 0.8254, 0.8205], ["O", 0.3108, 0.0454, 0.5247], ["O", 0.1092, 0.1298, 0.5024], ["O", 0.428, 0.172, 0.7053], ["O", 0.3038, 0.1564, 0.6015], ["Hf", 0.9262, 0.8884, 0.7113], ["O", 0.5428, 0.9066, 0.8993], ["O", 0.5783, 0.8484, 0.7378], ["Si", 0.484, 0.1002, 0.6695], ["O", 0.3832, 0.8483, 0.9754], ["O", 0.9662, 0.7528, 0.6781], ["O", 0.7301, 0.7722, 0.807], ["Hf", 0.7462, 0.5896, 0.6257], ["O", 0.6446, 0.4673, 0.8463], ["O", 0.9667, 0.5492, 0.9508], ["Hf", 0.9713, 0.729, 0.609], ["O", 0.5018, 0.1707, 0.6277], ["O", 0.189, 0.3438, 0.8563], ["O", 0.0445, 0.968, 0.6881], ["O", 0.8772, 0.7057, 0.9024], ["O", 0.7069, 0.0068, 0.9426], ["O", 0.1587, 0.6025, 0.9829], ["O", 0.8877, 0.8967, 0.6059], ["O", 0.2635, 0.5848, 0.6987], ["O", 0.1715, 0.0306, 0.9647], ["Hf", 0.2027, 0.6006, 0.759], ["O", 0.1438, 0.9112, 0.8287], ["O", 0.2219, 0.2379, 0.7327], ["O", 0.2293, 0.638, 0.5463], ["O", 0.6573, 0.6947, 0.8715], ["O", 0.0432, 0.607, 0.7451], ["O", 0.5793, 0.0642, 0.534], ["O", 0.9614, 0.2008, 0.8476], ["O", 0.8931, 0.4064, 0.5078], ["Si", 0.8977, 0.1469, 0.7218], ["Hf", 0.2252, 0.771, 0.5845], ["Hf", 0.8282, 0.2211, 0.5962], ["Si", 0.7565, 0.3068, 0.7563], ["O", 0.5098, 0.456, 0.759], ["Si", 0.2132, 0.3569, 0.7163], ["O", 0.9122, 0.3542, 0.6095], ["O", 0.4556, 0.7149, 0.895], ["O", 0.6485, 0.6293, 0.7601], ["O", 0.127, 0.0627, 0.8864], ["Hf", 0.6002, 0.1716, 0.5746], ["O", 0.015, 0.1671, 0.7033], ["O", 0.9168, 0.5709, 0.6342], ["O", 0.2374, 0.203, 0.9255], ["O", 0.5699, 0.6929, 0.9721], ["O", 0.6395, 0.1029, 0.8816], ["O", 0.5904, 0.3337, 0.6946], ["O", 0.0189, 0.4641, 0.8777], ["O", 0.7723, 0.8541, 0.6892], ["Si", 0.3062, 0.3095, 0.9332], ["O", 0.9537, 0.9831, 0.8438], ["Hf", 0.2106, 0.7193, 0.671], ["O", 0.8595, 0.3634, 0.8963], ["Hf", 0.1777, 0.885, 0.7688], ["Hf", 0.8806, 0.858, 0.8109], ["O", 0.3508, 0.5858, 0.7846], ["O", 0.616, 0.9744, 0.8131], ["O", 0.0753, 0.8284, 0.5803], ["O", 0.7334, 0.4277, 0.7465], ["O", 0.7629, 0.8449, 0.542], ["Hf", 0.1526, 0.7444, 0.8574], ["O", 0.4064, 0.004, 0.6603], ["O", 0.084, 0.4684, 0.5955], ["O", 0.3668, 0.3139, 0.9771], ["Si", 0.1061, 0.0741, 0.7026], ["Si", 0.0677, 0.6279, 0.9517], ["O", 0.7721, 0.5088, 0.5694], ["Hf", 0.6045, 0.1392, 0.8172], ["O", 0.9179, 0.1213, 0.7702], ["O", 0.5011, 0.4954, 0.9169], ["Si", 0.7707, 0.8468, 0.5901], ["Hf", 0.3694, 0.5265, 0.6555], ["O", 0.9398, 0.4648, 0.6998], ["O", 0.3066, 0.443, 0.6036], ["O", 0.1364, 0.369, 0.677], ["Si", 0.8799, 0.1885, 0.81], ["O", 0.671, 0.298, 0.614], ["Si", 0.2176, 0.0751, 0.9226], ["Hf", 0.2055, 0.1397, 0.5484], ["O", 0.0653, 0.8581, 0.8937], ["O", 0.0289, 0.7476, 0.9648], ["Hf", 0.6313, 0.5197, 0.7157]]}, "definitions": "The barrier for holes is the channel's valence edge less the insulator's, and that for electrons is the insulator's conduction edge less the channel's. By our own rule, the glass's valence edge passes over one filled level for every 20 anions, which in oxides usually puts it 0.2 to 0.7 eV under the highest, and with nitrogen can put it further. Its conduction edge passes over up to as many empty levels that are spread over fewer than ten atoms.", "notes_on_the_results": {"caveats": ["The channel has next to no gap in this calculation, and any that the real one has would lower the barrier for electrons."]}, "run_times": ["r²SCAN and HSE06 on the channel's crystal in our DFT code (8 atoms): 296 s on 16 vCPUs (Intel Xeon).", "melt, quench and vibrations of the glass with PET-MAD, 6 runs (102 atoms): 1,969 to 2,621 s each on 4 vCPUs (AMD EPYC).", "r²SCAN relaxation of the glass in our DFT code, 6 runs (102 atoms): 174 to 953 s each on 16 vCPUs (AMD EPYC, Intel Xeon).", "levels of the glass in our DFT code, once with HSE06 and twice with dielectric-dependent PBE0, 6 runs (102 atoms): 341 to 704 s each on 16 vCPUs (AMD EPYC, Intel Xeon).", "melt and quench of the insulator on the channel with PET-MAD, 10 runs (271 atoms): 884 to 1,641 s each on 16 vCPUs (AMD EPYC, Intel Xeon).", "r²SCAN relaxation of the stack in our DFT code, 10 runs (271 atoms): 520 to 1,598 s each on 16 vCPUs (AMD EPYC, Intel Xeon)."]}